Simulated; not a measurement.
{"material": "Er₃Si₅ on AlSb(001)", "family": "semiconductors under one contact", "design": {"semiconductor": "AlSb", "face": "(001)", "contact": "Er3Si5"}, "name": "Er₃Si₅ on AlSb(001)", "semiconductor": "AlSb", "semiconductor_face": "(001)", "contact": "Er3Si5", "contact_structure": "AlB₂ type with ordered vacancies", "contact_space_group": "P-62m", "spin": "none, so any magnetic order is left out", "terminating_element": null, "segregated_element": null, "method": "Periodic cells of alternating semiconductor and contact, each with two interfaces and its own orientation of the contact, which takes the strain. The learned potential PET-MAD chose each cell's endings and arrangement. Our DFT code then relaxed all but the semiconductor's middle in r²SCAN (PAW, 480 eV). A barrier joins r²SCAN's Fermi level to the bulk's HSE06 band edges through the electrostatic potential in that middle, with spin–orbit coupling in the valence edge. It and the interface energy are means of the cell's two interfaces. The interface energy is against the bulk semiconductor and the strained contact, whose strain energy is the learned potential's, at the chemical potentials given, which are in the middle of any range that is left free, and against the pure element for any added atoms. That with no reservoir has each cell at the potentials that favour it least, of those that the two crystals allow. A relaxation has settled once its forces are under 0.12 eV/Å and the next step promises under 0.03 eV, or once they are under 0.35 eV/Å and two steps have gained under 0.03 eV.", "check_against_measurements": {"summary": "The calculated electron barriers were compared with 84 published values, for cleanly laid metals and a few silicides on 16 semiconductors, and their difference between two semiconductors under one contact was 0.42 eV off (root mean square), or 0.38 eV without two partly finished cases. Diamond, SiC, GaN and ZnO were then set aside, as their barriers had been 0.6 to 1.2 eV off in separate checks of changing the contact, and on the other eleven it was 0.30 eV off, against 0.58 eV for predicting none, with barriers that were 0.16 eV too low on average, and nearly 0.4 eV on ZnS, ZnTe and CdTe. The difference between two contacts on one III–V crystal was worse than predicting none, and so was that between two nitrides or other such compounds on Si or Ge. On Ge, counting a later comparison, six of the seven contacts that were calculated under 0.35 eV measure 0.49 to 0.60. The ordered alloys, InAs, GaSb, AlSb, AlP, BP, BAs, BeTe, CdSe, the polar faces of CdS, compound contacts on any of these but Si and Ge, hole barriers, interface energies and the effect of changing the face are unchecked.", "properties": {"electron barrier": {"bar": "missed, with an error in a change of 0.42 eV, against a bar of 0.40 and 1.50 for predicting no change, once two partly finished cases are counted", "least_change_taken_as_resolved": "0.45 eV"}}, "failed": {"a barrier's change between two contacts on one III–V crystal": "an error in a change of 0.22 eV, against a bar of 0.40 and 0.17 for predicting no change", "a barrier's change between two nitrides or other such compounds on Si or Ge": "an error in a change of 0.36 eV, against a bar of 0.40 and 0.26 for predicting no change"}}, "known_limit": "Where our DFT code holds a lanthanide's 4f shell in the core, it uses pslibrary's PAW files with an added f projector. That projector was set by agreement with VASP, so a repeat in VASP isn't wholly independent.", "notes": ["with one cell, the barrier is that of the arrangement found, and another search could give a different one", "the 4f electrons of Er are held in the core, as for a trivalent atom", "every interface is clean and at 0 K; the search lets the outer 3 to 4 Å of each crystal mix, which for a reactive metal can take up most or all of the contact, as that may be only 11 Å thick", "the search is short and can miss the lowest arrangement, and the barriers have no image lowering or band bending", "the k-mesh is shifted to leave out the zone's centre, so states at a band's very edge aren't sampled; a negative barrier means that the Fermi level lies in the band, and its size is rough", "VASP supplied the band edges' small steps from the k-mesh to the true extrema, and the spin–orbit shift", "the learned potential was given Y in place of Er"], "caution": "Some of these results are doubtful; see the notes after them.", "electron_barrier_eV": 0.71, "hole_barrier_eV": 0.86, "hse06_band_gap_eV": 1.57, "interface_energy_J_per_m2": 0.3, "interface_energy_with_no_reservoir_J_per_m2": 0.9, "values_are": "means over the cells", "cells_without_a_result": 0, "barrier_standard_error_eV": 0.14, "barrier_standard_error_is": "from the 0.14 eV by which such a contact's cells usually scatter", "chemical_potentials_against_the_elements_eV": {"Al": -0.27, "Sb": -0.27, "Er": -0.93, "Si": -0.56}, "cells": [{"contact_face": "(10-10)", "contact_strains_percent": [0.1, -5.3], "area_angstrom2": 76.4, "formula": "Al32Er26Sb36Si35", "electron_barrier_eV": 0.71, "hole_barrier_eV": 0.86, "interface_energy_J_per_m2": 0.3, "rough_electron_barriers_at_the_semiconductors_upper_and_lower_faces_from_the_field_in_its_middle_eV": [0.64, 0.77], "k_mesh": [4, 2, 1], "largest_force_eV_per_angstrom": 0.103, "relaxation_settled": true, "thickest_mixed_layer_angstrom": 0.0, "contact_atoms": 61, "contact_atoms_over_3.6_angstrom_from_the_semiconductors": 44, "structure_from_the_learned_potential": {"lattice_angstrom": [[4.37, 4.37, 0.0], [-8.74, 8.74, 0.0], [0.096, 4.025, 42.764]], "species": ["Si", "Si", "Si", "Si", "Si", "Er", "Si", "Er", "Er", "Si", "Si", "Er", "Er", "Si", "Si", "Si", "Er", "Er", "Sb", "Er", "Sb", "Sb", "Sb", "Al", "Al", "Al", "Al", "Sb", "Sb", "Sb", "Sb", "Al", "Al", "Al", "Al", "Sb", "Sb", "Sb", "Sb", "Al", "Al", "Al", "Al", "Sb", "Sb", "Sb", "Sb", "Al", "Al", "Al", "Al", "Sb", "Sb", "Sb", "Sb", "Al", "Al", "Al", "Al", "Sb", "Sb", "Sb", "Sb", "Al", "Al", "Al", "Al", "Sb", "Sb", "Sb", "Sb", "Al", "Al", "Al", "Al", "Sb", "Sb", "Sb", "Sb", "Al", "Al", "Al", "Al", "Sb", "Sb", "Sb", "Sb", "Er", "Er", "Er", "Er", "Si", "Si", "Er", "Er", "Si", "Si", "Si", "Si", "Er", "Er", "Er", "Si", "Si", "Si", "Si", "Si", "Si", "Si", "Si", "Si", "Er", "Er", "Er", "Er", "Er", "Er", "Si", "Si", "Si", "Si", "Si", "Si", "Er", "Er", "Er", "Si", "Si", "Si"], "cartesian_positions_angstrom": [[-7.185, 6.997, -19.0], [0.094, 8.401, -18.746], [2.957, 5.427, -18.316], [-1.551, 6.789, -18.345], [1.301, 3.791, -18.181], [-4.455, 6.83, -18.243], [-4.255, 9.698, -18.011], [-1.558, 3.889, -17.998], [-7.279, 9.617, -17.953], [-6.846, 6.744, -16.661], [-4.036, 4.621, -16.413], [-5.137, 11.822, -16.354], [0.528, 6.142, -16.352], [-2.426, 6.345, -16.207], [-0.971, 1.552, -15.922], [0.728, 3.214, -15.889], [-2.148, 8.911, -14.743], [-1.949, 4.203, -14.264], [-4.258, 6.598, -13.434], [2.147, 4.422, -13.523], [-4.393, 10.899, -13.379], [0.01, 6.653, -13.159], [-0.015, 2.166, -12.898], [-6.501, 6.623, -11.825], [-2.299, 6.581, -11.626], [-6.392, 10.706, -11.566], [-2.226, 2.292, -11.349], [-2.192, 8.818, -10.166], [2.19, 4.285, -10.062], [-6.527, 8.611, -10.017], [-2.219, 4.494, -9.94], [-4.317, 8.737, -8.52], [-0.09, 8.772, -8.489], [-8.73, 8.725, -8.501], [0.012, 4.365, -8.476], [0.001, 2.171, -6.963], [0.004, 6.57, -6.968], [-4.368, 6.574, -6.951], [-4.373, 10.913, -6.966], [-2.185, 10.925, -5.408], [2.185, 2.185, -5.408], [-2.185, 2.185, -5.408], [-2.185, 6.555, -5.408], [-6.555, 8.74, -3.863], [2.185, 4.37, -3.863], [-2.185, 4.37, -3.863], [-2.185, 8.74, -3.863], [0.0, 8.74, -2.318], [-4.37, 8.74, -2.318], [0.0, 0.0, -2.318], [0.0, 4.37, -2.318], [-4.37, 6.555, -0.772], [-4.37, 10.925, -0.772], [0.0, 2.185, -0.772], [0.0, 6.555, -0.772], [-2.185, 2.185, 0.772], [-2.185, 6.555, 0.772], [-2.185, 10.925, 0.772], [2.185, 2.185, 0.772], [-2.185, 4.37, 2.318], [-2.185, 8.74, 2.318], [-6.555, 8.74, 2.318], [2.185, 4.37, 2.318], [0.0, 0.0, 3.863], [0.0, 4.37, 3.863], [-4.37, 4.37, 3.863], [-4.37, 8.74, 3.863], [0.0, 2.185, 5.408], [0.0, 6.555, 5.408], [-4.37, 6.555, 5.408], [-4.37, 10.925, 5.408], [-2.19, 10.978, 6.96], [2.197, 2.127, 6.941], [-2.189, 2.118, 6.92], [-2.192, 6.618, 6.934], [-2.217, 4.36, 8.388], [2.339, 4.31, 8.47], [-2.354, 8.793, 8.514], [-6.518, 8.751, 8.591], [0.062, 4.189, 9.773], [-4.468, 4.5, 9.837], [-4.287, 12.974, 10.18], [-4.429, 8.93, 10.29], [0.022, 6.489, 11.17], [0.067, 2.191, 11.657], [-4.398, 6.515, 11.742], [-4.339, 11.036, 12.014], [-2.186, 4.297, 11.983], [1.947, 4.622, 12.832], [-1.784, 8.291, 12.915], [-6.638, 8.462, 14.166], [0.854, 7.277, 14.48], [-0.814, 5.587, 14.416], [-0.638, 2.696, 14.736], [-3.713, 5.757, 14.775], [2.238, 2.62, 14.856], [-3.773, 8.647, 14.872], [3.829, 4.315, 15.318], [-2.094, 10.226, 15.391], [-1.482, 7.717, 16.635], [-4.524, 10.645, 16.796], [1.334, 4.914, 16.619], [-1.739, 4.647, 16.638], [-4.737, 7.586, 16.76], [1.169, 1.67, 16.758], [0.874, 7.272, 18.366], [-1.964, 10.233, 18.05], [3.819, 4.434, 18.11], [-0.752, 5.646, 18.622], [-3.593, 8.573, 18.66], [2.157, 2.8, 18.681], [-3.603, 5.7, 18.787], [-6.512, 8.628, 18.853], [-0.703, 2.809, 18.794], [-1.4, 7.868, 20.489], [-4.33, 10.821, 20.498], [1.477, 5.005, 20.478], [-2.96, 3.445, 20.682], [-5.83, 6.342, 20.599], [-0.042, 0.587, 20.591], [-1.319, 5.066, 20.909], [-4.196, 7.994, 20.944], [1.611, 2.239, 21.029], [-3.671, 5.577, 22.588], [-6.653, 8.498, 22.507], [-0.862, 2.691, 22.61], [0.303, 6.682, 22.679], [-2.488, 9.681, 22.559], [3.355, 4.003, 22.559]]}, "structure_relaxed_in_r2scan": {"lattice_angstrom": [[4.37, 4.37, 0.0], [-8.74, 8.74, 0.0], [0.106, 4.026, 42.543]], "species": ["Si", "Si", "Si", "Si", "Si", "Er", "Si", "Er", "Er", "Si", "Si", "Er", "Er", "Si", "Si", "Si", "Er", "Er", "Sb", "Er", "Sb", "Sb", "Sb", "Al", "Al", "Al", "Al", "Sb", "Sb", "Sb", "Sb", "Al", "Al", "Al", "Al", "Sb", "Sb", "Sb", "Sb", "Al", "Al", "Al", "Al", "Sb", "Sb", "Sb", "Sb", "Al", "Al", "Al", "Al", "Sb", "Sb", "Sb", "Sb", "Al", "Al", "Al", "Al", "Sb", "Sb", "Sb", "Sb", "Al", "Al", "Al", "Al", "Sb", "Sb", "Sb", "Sb", "Al", "Al", "Al", "Al", "Sb", "Sb", "Sb", "Sb", "Al", "Al", "Al", "Al", "Sb", "Sb", "Sb", "Sb", "Er", "Er", "Er", "Er", "Si", "Si", "Er", "Er", "Si", "Si", "Si", "Si", "Er", "Er", "Er", "Si", "Si", "Si", "Si", "Si", "Si", "Si", "Si", "Si", "Er", "Er", "Er", "Er", "Er", "Er", "Si", "Si", "Si", "Si", "Si", "Si", "Er", "Er", "Er", "Si", "Si", "Si"], "cartesian_positions_angstrom": [[-7.159, 7.005, -18.958], [0.103, 8.406, -18.727], [2.938, 5.439, -18.325], [-1.535, 6.808, -18.258], [1.305, 3.809, -18.12], [-4.447, 6.824, -18.104], [-4.27, 9.704, -17.956], [-1.559, 3.89, -17.965], [-7.311, 9.635, -17.924], [-6.876, 6.871, -16.566], [-4.024, 4.586, -16.376], [-5.173, 11.848, -16.378], [0.555, 6.114, -16.371], [-2.38, 6.306, -16.15], [-0.989, 1.552, -15.93], [0.704, 3.198, -15.864], [-2.159, 8.921, -14.868], [-1.931, 4.142, -14.284], [-4.242, 6.57, -13.46], [2.165, 4.416, -13.6], [-4.383, 10.932, -13.409], [0.028, 6.615, -13.184], [-0.03, 2.156, -12.896], [-6.488, 6.614, -11.841], [-2.274, 6.569, -11.658], [-6.403, 10.724, -11.585], [-2.22, 2.271, -11.353], [-2.193, 8.806, -10.168], [2.188, 4.28, -10.062], [-6.524, 8.616, -10.031], [-2.223, 4.485, -9.946], [-4.321, 8.736, -8.532], [-0.084, 8.777, -8.499], [-8.728, 8.722, -8.517], [0.008, 4.356, -8.485], [0.0, 2.165, -6.953], [0.0, 6.568, -6.963], [-4.372, 6.575, -6.941], [-4.37, 10.913, -6.959], [-2.185, 10.925, -5.408], [2.185, 2.185, -5.408], [-2.185, 2.185, -5.408], [-2.185, 6.555, -5.408], [-6.555, 8.74, -3.863], [2.185, 4.37, -3.863], [-2.185, 4.37, -3.863], [-2.185, 8.74, -3.863], [0.0, 8.74, -2.318], [-4.37, 8.74, -2.318], [0.0, 0.0, -2.318], [0.0, 4.37, -2.318], [-4.37, 6.555, -0.772], [-4.37, 10.925, -0.772], [0.0, 2.185, -0.772], [0.0, 6.555, -0.772], [-2.185, 2.185, 0.772], [-2.185, 6.555, 0.772], [-2.185, 10.925, 0.772], [2.185, 2.185, 0.772], [-2.185, 4.37, 2.318], [-2.185, 8.74, 2.318], [-6.555, 8.74, 2.318], [2.185, 4.37, 2.318], [0.0, 0.0, 3.863], [0.0, 4.37, 3.863], [-4.37, 4.37, 3.863], [-4.37, 8.74, 3.863], [0.0, 2.185, 5.408], [0.0, 6.555, 5.408], [-4.37, 6.555, 5.408], [-4.37, 10.925, 5.408], [-2.191, 10.964, 6.991], [2.202, 2.139, 6.966], [-2.192, 2.115, 6.932], [-2.191, 6.624, 6.952], [-2.218, 4.358, 8.374], [2.309, 4.316, 8.497], [-2.338, 8.788, 8.555], [-6.517, 8.754, 8.603], [0.019, 4.21, 9.808], [-4.427, 4.473, 9.875], [-4.294, 13.01, 10.214], [-4.437, 8.922, 10.35], [0.013, 6.475, 11.232], [0.01, 2.225, 11.698], [-4.352, 6.473, 11.793], [-4.354, 11.08, 12.066], [-2.197, 4.284, 12.122], [1.911, 4.676, 12.934], [-1.7, 8.234, 13.044], [-6.657, 8.449, 14.453], [0.844, 7.257, 14.583], [-0.815, 5.586, 14.458], [-0.631, 2.689, 14.782], [-3.712, 5.744, 14.839], [2.248, 2.576, 14.8], [-3.808, 8.625, 14.825], [3.775, 4.322, 15.34], [-2.091, 10.172, 15.404], [-1.529, 7.696, 16.687], [-4.541, 10.62, 16.779], [1.306, 4.872, 16.655], [-1.697, 4.692, 16.669], [-4.691, 7.585, 16.784], [1.196, 1.745, 16.774], [0.9, 7.285, 18.284], [-1.978, 10.221, 18.076], [3.819, 4.434, 18.063], [-0.721, 5.661, 18.63], [-3.623, 8.587, 18.659], [2.189, 2.802, 18.661], [-3.579, 5.713, 18.79], [-6.515, 8.638, 18.832], [-0.677, 2.826, 18.803], [-1.396, 7.889, 20.386], [-4.338, 10.82, 20.447], [1.493, 5.001, 20.413], [-2.942, 3.453, 20.565], [-5.848, 6.358, 20.503], [-0.035, 0.564, 20.489], [-1.312, 5.072, 20.894], [-4.213, 7.99, 20.928], [1.591, 2.201, 20.942], [-3.714, 5.545, 22.464], [-6.676, 8.479, 22.411], [-0.865, 2.657, 22.489], [0.368, 6.76, 22.534], [-2.453, 9.726, 22.467], [3.382, 4.011, 22.477]]}}], "notes_on_the_results": {"notes": ["in cell 1 the two interfaces together are rich in the semiconductor's anions, as the search could choose among a face's endings and add atoms; a real contact with fewer to draw on could have another barrier", "the search could add or remove atoms at the chemical potentials given, as if from a reservoir, and the interface energy includes what that gained; had the two crystals been their only source, with pure elements left over, the same cells would give 0.90 J/m², or less if those elements reacted in turn"]}, "run_times": ["structure search with the learned potential PET-MAD (129 atoms): 620 s on 16 vCPUs (AMD EPYC).", "r²SCAN relaxation in our DFT code (129 atoms): 398 s on 16 vCPUs (AMD EPYC).", "r²SCAN single point in our DFT code (129 atoms): 925 s on 16 vCPUs (AMD EPYC)."]}